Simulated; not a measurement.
{"formula": "Cs2SrH4", "space_group": "I4/mmm", "property": "effective masses", "method": {"name": "r²SCAN+rVV10 without spin–orbit coupling or phonons, as the bare bands' conductivity masses, averaged over each edge's carriers at 300 K", "program": "The DFT code and BoltzTraP2 26.3.1", "known_error": "In our tests against HSE06 with spin–orbit coupling, r²SCAN's mean masses were 8% off for the electrons of 12 semiconductors and 13% off for the holes of nine, which were mostly too light."}, "notes": ["A carrier's mass is the harmonic mean over directions.", "The distance to the next band is the least at one k-point, among the states within 0.1 eV of the edge.", "Values are capped at 50 mₑ. A heavier mass is only rough, and the interpolation's noise can make it far too light.", "Coordinates of k are in the reciprocal axes of the conventional cell.", "The remaining notes are on the crystal's structure and ground state.", "The gap in r²SCAN+rVV10 is typically 20 to 30% too narrow, by our tests."], "values": {"electron_mass_mₑ": 0.72, "electron_masses_by_direction_mₑ": {"in the ab plane": 0.48, "along c": "over 50"}, "electron_density_of_states_mass_mₑ": 2.9, "effective_density_of_conduction_states_at_300_K_per_cm3": 1.2e+20, "conduction_bottom_at": "zone-boundary point k = (0.5, 0, 0.5)", "distance_to_the_next_conduction_band_eV": 0.87, "hole_mass_mₑ": 1.6, "hole_masses_by_direction_mₑ": {"in the ab plane": 1.2, "along c": 4.0}, "hole_density_of_states_mass_mₑ": 3.8, "effective_density_of_valence_states_at_300_K_per_cm3": 1.9e+20, "valence_top_at": "zone-boundary point k = (0.5, 0, 0.5)", "distance_to_the_next_valence_band_eV": 0.26}, "structure": {"cell": {"a": 4.78, "c": 15.642}, "sites": [["Cs", "4e", 0, 0, 0.352], ["Sr", "2a", 0, 0, 0], ["H", "4c", 0, 0.5, 0], ["H", "4e", 0, 0, 0.1577]], "relaxed_in": "r²SCAN+rVV10", "starting_structure": "a calculated one, made by putting other elements into a structure from the Materials Project or the Crystallography Open Database and relaxing it with the learned potential PET-OMat"}, "ground_state": {"method": "r²SCAN+rVV10", "program": "dft", "energy_above_hull_meV_per_atom": 23, "magnetic_order": "none"}, "notes_on_the_results": {"notes": ["Electrons, whose edge lies at the zone-boundary point k = (0.5, 0, 0.5): 0.48 mₑ in the ab plane and 51 along c, with a harmonic mean of 0.72. Their density-of-states mass, with all bands and valleys, is 2.92 mₑ. At the edge's own wavevector, the next band lies 1.02 eV higher. Among the states within 0.1 eV of the edge, that vertical distance falls to about 0.87 eV."]}, "run_times": {"this_property": ["r²SCAN+rVV10 single point with band energies, 3 runs (7 atoms, 75 k-points): from 8 s (bands at 38 k-points) to 10 s (bands at 103 k-points) on 4 vCPUs (Intel Xeon), summing to 26 s.", "r²SCAN+rVV10 single point with band energies, 4 runs (7 atoms, 75 k-points): from 3 s (bands at 141 k-points) to 13 s (bands at 320 k-points) on 16 vCPUs, summing to 29 s.", "BoltzTraP2, band interpolation and Boltzmann transport (7 atoms, 3 bands, 455 irreducible k-points): 11 s on 4 vCPUs (Intel Xeon).", "Together these used 10 vCPU-minutes."]}}